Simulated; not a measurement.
{"formula": "Li2WO3(TeO3)", "space_group": "P2_1/c", "property": "Bader charges", "method": {"name": "r²SCAN, with Bader's analysis of the density", "program": "our DFT code", "known_error": "In our tests on over 100 crystals, our DFT code's and VASP's mean charges of an element differed by 0.01 e in the median, and by about 0.3 e at most, in perchlorates, where our DFT code's match a calculation with all the electrons."}, "notes": ["Sites are numbered by element in the order of the structure's list, and are given only where an element's atoms differ by 0.05 e or more.", "A Bader charge is not an oxidation state: in a salt it's usually smaller, and in an alloy it also counts how the atoms share the space.", "Our own script averages the atoms' charges, and gives any maximum of the density on a bond between two like atoms of a non-metal or metalloid to those atoms.", "The values leave out spin–orbit coupling.", "The remaining notes are on the crystal's structure and ground state.", "In a wide-gap oxide of Ti, V, Nb, Ta, Mo or W, the gap in r²SCAN is typically 0 to 15% below the measured edge of absorption, by our tests.", "With spin–orbit coupling a gap in r²SCAN is usually too narrow, so it needn't be nearer the real one than the gap without."], "caution": "The crystal's structure or ground state is in some doubt; see the notes after the results.", "structure": {"cell": {"a": 5.39, "b": 12.977, "c": 8.507, "beta": 124.83}, "sites": [["Li", "4e", 0.0423, 0.0674, 0.2391], ["Li", "4e", 0.262, 0.1449, 0.0192], ["W", "4e", 0.4756, 0.0926, 0.7567], ["Te", "4e", 0.1805, 0.7041, 0.932], ["O", "4e", 0.1582, 0.0564, 0.7629], ["O", "4e", 0.1928, 0.6924, 0.7092], ["O", "4e", 0.2214, 0.2486, 0.6917], ["O", "4e", 0.3058, 0.0211, 0.1622], ["O", "4e", 0.314, 0.0928, 0.5087], ["O", "4e", 0.3299, 0.6569, 0.4678]], "relaxed_in": "r²SCAN", "starting_structure": "a measured one from the Crystallography Open Database"}, "values": {"mean_charges_e": {"Li": 0.91, "W": 3.04, "Te": 2.41, "O": -1.21}, "charges_of_unlike_sites_e": {"O1": -1.17, "O2": -1.27, "O3": -1.29, "O4": -1.14, "O5": -1.1, "O6": -1.3}, "mean_basin_volumes_Å3": {"Li": 3.2, "W": 9.3, "Te": 17.4, "O": 14.8}}, "ground_state": {"method": "r²SCAN", "program": "our DFT code", "energy_above_hull_meV_per_atom": 0, "magnetic_order": "none"}, "notes_on_the_results": {"notes": ["The remaining notes are on the crystal's structure and ground state.", "The ground state's band edges weren't searched for again with spin–orbit coupling, so its gap with that may be too wide."]}, "run_times": {"this_property": ["Our DFT code, r²SCAN single point with Bader charges (40 atoms, 80 k-points): 34 s on 16 vCPUs (AMD EPYC)."]}}